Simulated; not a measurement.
{"film": "amorphous Ga–Zn oxide (Ga:Zn = 2:1)", "defect": "one added H", "method": "Plane-wave PAW DFT in VASP 6.6.1, with the potentials In_d, Ga_d_GW, Zn, O and H, at 450 eV, in a periodic amorphous cell of about 72 metal atoms, made self-consistent at the one k-point (¼, ¼, ¼). Each run begins with a rough one in PBEsol, which in a charged cell gives a BRMIX warning, as it starts from neutral atoms. Every run is a single point at a structure that r²SCAN relaxed in our DFT code, in a cell that a learned potential had quenched. A defect's structure is a minimum from a search about one site. It needn't be the lowest there, nor its charge the stable one. The cell has one defect for about 100 O, and a uniform background cancels any charge. Its O are matched to the perfect film's by the least movement, which also names any vacant site, and a distance from the defect is from the nearest of that site and its H. r²SCAN and LAK are meta-GGAs, and HSE06 is a screened hybrid. A quadrupole coupling, as NMR sees it, is C_Q = eQV_zz/h, where V_zz is the largest principal value in size of the electric field gradient at the nucleus, with the atoms at rest and no spin. η is that tensor's asymmetry, from 0 to 1, and near 1 the sign of C_Q means little. Q is 2.85783 for ²H, −25.58 for ¹⁷O, 772 for ¹¹⁵In, 107 for ⁷¹Ga and 122 for ⁶⁷Zn, in mb (Pyykkö, Mol. Phys. 116, 1328, 2018), the last good to 8%. The cores are frozen, so their polarisation is left out. The atoms described are any H, any hydroxyl's O, the nearest metal to any H on metal and, where electrons are trapped, the nearby metal or pair of metals whose spheres gain most s electrons in r²SCAN. Beside an H, those must also match the metals that hold the electrons in our DFT code. If that leaves no O or no metal, the most changed one is added, which is that within 4 Å whose 1s level the defect moves most, up or down. In, Ga and Zn count as bonded to O within 2.65, 2.35 and 2.5 Å, and to H within 2.45, 2.2 and 2.25, and H to O within 1.3.", "film's_making": "The film is modelled by 8 cubic, periodic and stoichiometric cells of 168 atoms, with no surface and no hydrogen of their own. A learned potential cooled each from a melt, at 10 K/ps from 1,900 to 700 K, at no pressure. r²SCAN relaxed the cells to zero pressure, though a cube keeps a shear stress of about 1 GPa, and aged them: it put a vacancy (neutral, and +2) or a proton at each O, or a hydride beside each metal atom, relaxed, undid that and relaxed again, and kept any form that was over 0.04 eV lower with no O–O or metal–metal bond. A wider search can still find lower ones. A sputtered or ALD film isn't made so, and its structure may differ.", "known_errors": "Against PySCF's r²SCAN with all electrons in 11 small molecules, the gradients at In, Ga and Zn were on average 10 to 12% too small with the usual potentials, and 2 to 4% with semicore ones, which free the next s and p shells. With either they were about 4% too small at O, and 3% too large at H. In four cells of amorphous InGaZnO₄, semicore potentials raised In's by 10%, Ga's by 9% and Zn's by 4%. No value here is corrected for that. In five defects' cells with the usual potentials, a cutoff of 600 eV or four k-points moved an element's in r²SCAN by under 1% on average. No larger cell was tried, and no second code has repeated a film.", "lab_check": "Against seven measured couplings of Zn, Ga and O in crystalline oxides and hydroxides, r²SCAN's median miss was 20%, which misses our bar of 15%, LAK's 20% and HSE06's 18%. r²SCAN's were 20 to 26% too small at three Ga, 43% at the one Zn, and up to 17% too large at three O. With semicore potentials, which we tried afterwards, its median miss was 18%. We found none at In or H, or in a film.", "series": "Quadrupole couplings: added H atoms in amorphous Ga–Zn oxide (Ga:Zn = 2:1)", "cell": {"name": "cell 3, site 167", "atoms_with_no_defect": "Ga48 Zn24 O96", "side_Å": 12.69, "film's_density_g/cm³": 5.08}, "charge": "+1", "hydrogen_is": "a hydroxyl", "atoms_within_4_Å_of_the_defect_or_described_below,_by_their_numbers_in_this_cell,_xyz_in_Å": "H 168: 0.00 0.00 0.00; O 155: 0.20 -0.88 -0.40; O 162: -0.41 1.48 0.50; Ga 22: 0.40 -0.78 -2.27; O 121: 0.22 1.11 -2.27; Zn 61: 0.86 -2.29 0.69; Zn 68: 1.03 2.28 -0.82; O 97: 2.46 0.93 -0.30; Ga 18: -2.14 1.26 1.00; O 86: -2.84 -0.46 0.84; Ga 14: 0.48 2.27 1.90; Ga 26: 2.78 0.22 1.35; O 167: 1.70 1.06 2.59; O 99: 2.51 -1.57 1.72; O 134: 0.35 -2.68 -2.29; O 84: -0.79 -3.24 1.31; O 126: -2.06 0.87 2.82; Ga 32: 3.23 0.24 -1.82; O 75: 2.20 -0.75 -2.95; O 120: 1.39 3.46 0.83", "about_this_form": ["The film doesn't go back once this defect is undone, so its changes include a lasting rearrangement."], "nuclei": [{"nucleus": "²H of atom 168", "is": "a hydroxyl's H", "neighbours_(and_how_many_O_each_metal_has)": "nearest O at 0.989 and 1.62 Å; its O has Ga at 1.88 Å (5 O), Zn at 1.90 Å (4 O)", "C_Q_MHz": {"r²SCAN": 0.209, "LAK": 0.208, "HSE06": 0.21}, "η": {"r²SCAN": 0.08, "LAK": 0.08, "HSE06": 0.08}}, {"nucleus": "¹⁷O of atom 155", "is": "a hydroxyl's O", "neighbours_(and_how_many_O_each_metal_has)": "Ga at 1.88 Å (5 O), Zn at 1.90 Å (4 O); H at 0.989 Å", "from_the_defect_Å": 0.99, "in_the_perfect_film": "Ga at 1.80 Å (4 O), Zn at 1.91 Å (4 O), Ga at 1.99 Å (5 O)", "moved_from_there_Å": 0.91, "in_the_perfect_film_in_r²SCAN": {"C_Q_MHz": -5.0, "η": 0.86}, "C_Q_MHz": {"r²SCAN": 6.31, "LAK": 6.07, "HSE06": 6.47}, "η": {"r²SCAN": 0.41, "LAK": 0.5, "HSE06": 0.41}}, {"nucleus": "⁶⁷Zn of atom 68", "is": "the most changed metal within 4 Å", "neighbours": "O at 2.03, 2.03, 2.05, 2.06 and 2.11 Å; nearest metal Ga at 2.77 Å", "from_the_defect_Å": 2.63, "in_the_perfect_film": "O at 1.91, 1.95, 1.96 and 2.09 Å; nearest metal Ga at 2.72 Å", "moved_from_there_Å": 0.33, "in_the_perfect_film_in_r²SCAN": {"C_Q_MHz": 24.9, "η": 0.58}, "C_Q_MHz": {"r²SCAN": 21.4, "LAK": 21.9, "HSE06": 21.6}, "η": {"r²SCAN": 0.32, "LAK": 0.31, "HSE06": 0.32}}], "other_atoms_within_4_Å": {"columns": "the atom (and its neighbours), its distance from the defect in Å, C_Q in MHz in the perfect film in r²SCAN, the same here in r²SCAN, LAK and HSE06, and η here in r²SCAN", "rows": ["O 162 (Ga2Zn) 1.62 5.85 3.89 3.55 4.09 0.80", "Ga 22 (5 O, was 4 O) 2.43 -19.8 25.6 25.8 26.6 0.34", "O 121 (Ga2Zn, was Ga3) 2.54 5.73 5.20 4.84 5.36 0.87", "Zn 61 (4 O) 2.54 -30.0 22.0 22.3 22.2 0.57", "O 97 (Ga2Zn) 2.64 5.14 5.68 5.31 5.86 0.58", "Ga 18 (4 O) 2.68 20.9 19.2 19.2 19.9 0.08", "O 86 (Ga3) 3.00 3.97 3.92 3.56 4.14 0.21", "Ga 14 (4 O) 3.00 10.1 -6.7 -6.9 -7.1 0.78", "Ga 26 (4 O, was 5 O) 3.10 -17.4 -11.9 -11.8 -12.3 0.79", "O 167 (Ga3) 3.27 5.85 5.60 5.16 5.84 0.07", "O 99 (Ga2Zn) 3.42 5.14 6.01 5.55 6.22 0.43", "O 134 (Ga2Zn) 3.54 6.14 6.26 5.91 6.41 0.24", "O 84 (Zn4, was Zn3) 3.58 5.50 2.45 2.26 2.53 0.87", "O 126 (Ga3) 3.60 3.56 4.08 3.71 4.28 0.23", "Ga 32 (4 O) 3.72 5.6 8.0 8.1 8.3 0.60", "O 75 (Ga3) 3.76 4.84 4.72 4.42 4.87 0.82", "O 120 (Ga2Zn) 3.82 4.87 4.86 4.51 5.04 0.50"]}, "run_times": ["r²SCAN ground state, with core levels and field gradients, in VASP, 2 runs (168 to 169 atoms): 660 to 702 s each on 16 vCPUs (AMD EPYC, Intel Xeon).", "LAK ground state, with core levels and field gradients, in VASP (169 atoms): 1,061 s on 16 vCPUs (AMD EPYC).", "HSE06 ground state, with core levels and field gradients, in VASP (169 atoms): 3,132 s on 16 vCPUs (AMD EPYC)."]}